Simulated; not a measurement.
{"formula": "ZrSeS2", "space_group": "P2_1/m", "property": "dielectric response", "method": {"name": "r²SCAN perturbation theory for the field, and r²SCAN+rVV10 finite displacements for the vibrations, at 0 K", "program": "dft", "known_error": "In our tests against measurements, in r²SCAN, electronic permittivities over 5, in transition metals' compounds, were typically 16% too high (12 crystals), and static ones under 20 in those compounds were 13% off (10, mostly measured at room temperature)."}, "notes": ["In our tests on crystals that have gaps under 1.5 eV and no Pb or Bi, the electronic permittivity was up to 40% off.", "The indices and the reflectance, at normal incidence, hold well below the gap and above the vibrations, and the polarisability is by Clausius and Mossotti's relation. A single permittivity is a mean over directions, and the single index and the reflectance follow from the mean electronic permittivity. The principal indices are listed lowest first, and the birefringence is their spread.", "Tensors have x along a and y in the plane of a and b, and a Born tensor is that of the atom at its site's listed position, with a row for each direction of the field. An element's sites are numbered in the structure's order.", "The listed frequencies are harmonic, at Γ and transverse, with each degenerate set given once. Stability away from Γ wasn't calculated."], "caution": "Some of these results are doubtful; see the notes after them.", "values": {"static_permittivity": 10.7, "electronic_permittivity": 7.61, "ionic_permittivity": 3.06, "refractive_index": 2.76, "principal_refractive_indices": [2.344, 2.782, 3.099], "birefringence": 0.755, "reflectance_below_the_gap": 0.219, "electronic_polarisability_Å3_per_formula_unit": 14.6, "static_permittivity_tensor": [[9.34, 0, 0.04], [0, 16.7, 0], [0.04, 0, 5.92]], "electronic_permittivity_tensor": [[7.74, 0, 0.01], [0, 9.61, 0], [0.01, 0, 5.5]], "born_charges_e": [{"site": "Zr", "mean": 3.47, "tensor": [[2.78, 0, 0.04], [0, 5.77, 0], [0.04, 0, 1.86]]}, {"site": "Se", "mean": -1.77, "tensor": [[-2.09, 0, -0.01], [0, -2.33, 0], [-0.01, 0, -0.89]]}, {"site": "S1", "mean": -0.87, "tensor": [[-0.43, 0, -0.25], [0, -1.71, 0], [-0.65, 0, -0.48]]}, {"site": "S2", "mean": -0.83, "tensor": [[-0.26, 0, 0.23], [0, -1.73, 0], [0.63, 0, -0.49]]}], "infrared_active_frequencies_cm-1": [100, 145, 154, 183, 224, 239, 281, 290, 527], "permittivity_that_each_adds": [0.0, 0.61, 0.0, 0.31, 0.01, 1.76, 0.21, 0.12, 0.02], "other_optical_frequencies_cm-1": [81, 90, 123, 134, 138, 161, 200, 207, 241, 278, 288, 531], "highest_polar_longitudinal_frequency_cm-1": 530}, "structure": {"cell": {"a": 5.345, "b": 3.687, "c": 9.122, "beta": 97.41}, "sites": [["Zr", "2e", 0.2139, 0.25, 0.3357], ["Se", "2e", 0.7367, 0.25, 0.4409], ["S", "2e", 0.0201, 0.25, 0.8316], ["S", "2e", 0.6325, 0.25, 0.8355]], "relaxed_in": "r²SCAN+rVV10", "starting_structure": "a calculated one from the Open Quantum Materials Database"}, "ground_state": {"method": "r²SCAN+rVV10", "program": "dft", "energy_above_hull_meV_per_atom": 54, "magnetic_order": "none"}, "notes_on_the_results": {"notes": ["Light that passes straight through the layers has indices of 2.782 and 3.099, which differ by 0.317. The least direct gap is only 0.94 eV in r²SCAN+rVV10, whose gaps are usually too narrow, so the electronic permittivity and the figures that grow with it may be too large. In our tests r²SCAN's ε∞ was 7% above measurement in GaAs, but 29% in Cu₂O, whose band edge has d states.", "For a field straight across the layers the static permittivity is 5.92. Of the 3.06 that the ions add to the mean permittivity, 1.76 comes from the vibration at 239 cm⁻¹ (kinetic energy 54% S and 46% Zr), 0.61 from that at 145 cm⁻¹ (66% Se, 19% S and 15% Zr) and 0.31 from that at 183 cm⁻¹ (52% Se, 30% S and 18% Zr). The polar vibrations' mean frequency, weighted by what each adds and taken over inverse squares, is 204 cm⁻¹.", "The lowest optical vibration's kinetic energy is 62% S and 32% Zr, and the highest one's 99% S.", "The structure's symmetry forbids piezoelectricity.", "The remaining notes are on the crystal's structure and ground state.", "The crystal lies 54 meV per atom above another structure of this formula, one from our own calculations in space group P2_1/m too but with its atoms arranged differently.", "At its size, the gap in r²SCAN+rVV10 is typically 20 to 40% too narrow, by our tests, and can be under half the real one."]}, "run_times": {"this_property": ["r²SCAN+rVV10 finite-difference Γ-point phonons with their ground state (8 atoms, 140 k-points): 63 s on 16 vCPUs (AMD EPYC).", "r²SCAN DFPT permittivity and Born charges with their ground state (8 atoms, 140 k-points, 480-point k-mesh for the density and further k-points of its own for the field's response): 6.5 min on 4 vCPUs (Intel Xeon Platinum 8488C).", "Together these used 43 vCPU-minutes."]}}